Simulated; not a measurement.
{"formula": "InCSO3F3", "space_group": "P-1", "property": "Bader charges", "method": {"name": "r²SCAN+rVV10, with Bader's analysis of the density", "program": "our DFT code", "known_error": "In our tests on over 100 crystals, our DFT code's and VASP's mean charges of an element differed by 0.01 e in the median, and by about 0.3 e at most, in perchlorates, where our DFT code's match a calculation with all the electrons."}, "notes": ["A Bader charge is not an oxidation state: in a salt it's usually smaller, and in an alloy it also counts how the atoms share the space.", "Our own script averages the atoms' charges, and gives any maximum of the density on a bond between two like atoms of a non-metal or metalloid to those atoms.", "The remaining notes are on the crystal's structure and ground state.", "The gap in r²SCAN+rVV10 is typically 20 to 30% too narrow, by our tests."], "structure": {"cell": {"a": 4.745, "b": 7.294, "c": 16.564, "alpha": 91.33, "beta": 94.59, "gamma": 102.04}, "sites": [["In", "2i", 0.0503, 0.2333, 0.4224], ["In", "2i", 0.094, 0.739, 0.0826], ["C", "2i", 0.3598, 0.7904, 0.8294], ["C", "2i", 0.4865, 0.3062, 0.6791], ["S", "2i", 0.4679, 0.8362, 0.4107], ["S", "2i", 0.4855, 0.6558, 0.9128], ["O", "2i", 0.2206, 0.5891, 0.954], ["O", "2i", 0.2343, 0.0983, 0.5518], ["O", "2i", 0.2886, 0.7063, 0.4601], ["O", "2i", 0.2978, 0.2085, 0.0381], ["O", "2i", 0.3462, -0.0135, 0.3765], ["O", "2i", 0.4187, 0.4948, 0.1281], ["F", "2i", 0.1443, 0.6808, 0.7833], ["F", "2i", 0.2553, 0.6261, 0.2818], ["F", "2i", 0.264, 0.9354, 0.8595], ["F", "2i", 0.3181, 0.2005, 0.7284], ["F", "2i", 0.4246, 0.1456, 0.216], ["F", "2i", 0.3653, 0.4488, 0.6569]], "relaxed_in": "r²SCAN+rVV10", "starting_structure": "a calculated one from the Materials Cloud three-dimensional crystals database, as copied in the data set Massive Atomic Diversity"}, "values": {"mean_charges_e": {"In": 0.92, "C": 1.86, "S": 3.45, "O": -1.4, "F": -0.67}, "mean_basin_volumes_Å3": {"In": 32.4, "C": 3.3, "S": 4.8, "O": 16.7, "F": 15.8}}, "ground_state": {"method": "r²SCAN+rVV10", "program": "our DFT code", "energy_above_hull_meV_per_atom": 441, "magnetic_order": "none"}, "run_times": {"this_property": ["Our DFT code, r²SCAN+rVV10 single point with Bader charges (36 atoms, 70 k-points): 43 s on 16 vCPUs (AMD EPYC)."]}}